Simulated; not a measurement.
{"formula": "KBi2SbO6", "space_group": "R3", "property": "orbital make-up of the electronic states", "method": {"name": "r²SCAN, with Löwdin's projections of the states", "program": "our DFT code", "known_error": "In our tests on 61 crystals, our DFT code and VASP agreed within 0.05 eV on a centre and 1 point on a share nine times in ten, but another choice of orbitals often changes a share by 10 to 60% of itself, and typically moves a centre by 0.1 eV, or by 0.3 for an early metal's d and 0.7 for a metal's p."}, "notes": ["Our DFT code projects the states on free atoms' orbitals, made orthogonal by Löwdin's method, and our own script averages over energy, so counts and shares are approximate.", "A shell's centre is the mean energy of the middle 80% of its filled states, over all its element's atoms, and its marks are the means around their 10% and 90% points. Its count includes its share of the bonds, so a formally empty shell has one too.", "What a shell has below the lowest energy that is counted, as in the 2s bands of N, O and F, is left out, so its count can be short.", "Energies are from the valence-band top, and states are counted down to −12 eV, or −17 for K 3p, Bi 6s and Sb 5s. A shell may have gaps between its marks, so its centre is a mean and needn't be a level. Weight in a distant band can pull a mark far out, and the centre too.", "The shares of the highest filled and the lowest empty state are means over any states that are degenerate with them. Those within 0.3 eV can differ, since a flatter band nearby can outweigh that state.", "The rest of the states lies in shells that aren't named, such as most elements' outer s, or in no orbital, as between the atoms. Most metals' empty p shells aren't projected on, so their neighbours' counts and shares take in part of that weight.", "These states are calculated without spin–orbit coupling, which would split Bi 6p and Sb 5p.", "The remaining notes are on the crystal's structure and ground state.", "With spin–orbit coupling a gap in r²SCAN is usually too narrow, so it needn't be nearer the real one than the gap without."], "values": {"filled_shells": {"K 3p": {"electrons_per_atom": 5.9, "centre_eV": -12.05, "lower_mark_eV": -12.2, "upper_mark_eV": -11.9}, "Bi 6s": {"electrons_per_atom": 1.8, "centre_eV": -8.54, "lower_mark_eV": -10.3, "upper_mark_eV": -0.7}, "Bi 6p": {"electrons_per_atom": 1.3, "centre_eV": -3.76, "lower_mark_eV": -5.3, "upper_mark_eV": -2.1}, "Sb 5s": {"electrons_per_atom": 0.7, "centre_eV": -8.0, "lower_mark_eV": -9.7, "upper_mark_eV": -7.1}, "Sb 5p": {"electrons_per_atom": 1.1, "centre_eV": -4.72, "lower_mark_eV": -5.3, "upper_mark_eV": -3.5}, "O 2p": {"electrons_per_atom": 5.0, "centre_eV": -2.65, "lower_mark_eV": -5.7, "upper_mark_eV": -0.9}}, "shares_within_0.3_eV_of_the_valence_band_top_percent": {"O 2p": 77, "Bi 6s": 17, "Bi 6p": 2, "the rest": 3}, "shares_within_0.3_eV_of_the_conduction_band_bottom_percent": {"Bi 6p": 52, "O 2p": 19, "Sb 5s": 9, "Sb 5p": 2, "Bi 6s": 1, "the rest": 17}, "shares_of_the_highest_filled_state_percent": {"O 2p": 75, "Bi 6s": 18, "Bi 6p": 4, "the rest": 3}, "shares_of_the_lowest_empty_state_percent": {"Bi 6p": 54, "O 2p": 18, "Sb 5s": 9, "Sb 5p": 2, "the rest": 18}}, "structure": {"cell": {"a": 5.966, "c": 15.323}, "sites": [["K", "3a", 0, 0, 0], ["Bi", "3a", 0, 0, 0.2222], ["Bi", "3a", 0, 0, 0.7298], ["Sb", "3a", 0, 0, 0.5249], ["O", "9b", 0.0612, 0.363, 0.1284], ["O", "9b", 0.1006, 0.7039, 0.2823]], "relaxed_in": "r²SCAN", "starting_structure": "a calculated one from the Alexandria database"}, "ground_state": {"method": "r²SCAN", "program": "our DFT code", "energy_above_hull_meV_per_atom": 80, "magnetic_order": "none"}, "notes_on_the_results": {"notes": ["The highest energy at which K 3p holds most of the states is −11.96 eV, and the next band begins 1.30 eV above that.", "The remaining notes are on the crystal's structure and ground state.", "Without spin–orbit coupling, a wide gap in r²SCAN of an oxide of Bi is typically within about 10% of the measured edge of absorption."]}, "run_times": {"this_property": ["Our DFT code, r²SCAN single point with density of states (10 atoms, 5×5×5 k-mesh, 12×12×12 k-mesh for the density of states): 53 s on 16 vCPUs (Intel Xeon)."]}}